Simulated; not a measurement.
{"formula": "Cu12Sb4S13", "space_group": "I-43m", "property": "relaxed structure and ground state", "method": {"name": "r²SCANh", "program": "dft", "in_general": "The crystal is relaxed with density functional theory in a plane-wave PAW code, using r²SCANh, a hybrid of r²SCAN with a tenth of exact exchange, with spin. DFT starts from a learned potential's guess (PET-MAD or PET-OMat) where that lies near the starting structure, and from the starting structure too where the guess goes far. A few collinear magnetic orders are tried wherever a moment survives, and the relaxation keeps the starting symmetry unless such an order lowers it. All this is at 0 K, for perfectly ordered crystals, without zero-point energy, spin–orbit coupling, a Hubbard U or long-range dispersion forces. Here r²SCAN relaxes each crystal first and searches its magnetic orders. r²SCANh then relaxes it again on a coarser k-mesh, and its energy is corrected to the usual mesh by the change that r²SCAN shows between the two. That leaves an error of about 2 meV per atom in an insulator, and up to 20 in a metal. Where both functionals give a crystal no moments and a gap of over 0.15 eV, and r²SCAN shows that the coarser mesh displaces its structure, that is corrected in the same way."}, "notes": ["r²SCANh began from r²SCAN's result, and ran on a coarser k-mesh. Its energy is corrected to the usual mesh by the change that r²SCAN shows between the two, which in a metal leaves it uncertain by 5 to 20 meV per atom."], "values": {"volume_Å3_per_atom": 18.97, "density_g_per_cm3": 5.03, "formation_energy_eV_per_atom": -0.334, "band_gap_eV": 0.0, "magnetic_order": "ferromagnetic", "net_spin_moment_μB_per_formula_unit": 2.0, "largest_atomic_spin_moment_μB": 0.15}, "structure": {"cell": {"a": 10.324}, "sites": [["Cu", "12d", 0.25, 0.5, 0], ["Cu", "12e", 0.2212, 0, 0], ["Sb", "8c", 0.2306, 0.2306, 0.2306], ["S", "2a", 0, 0, 0], ["S", "24g", 0.1163, 0.1163, 0.6355]], "relaxed_in": "r²SCANh", "starting_structure": "a measured one from the Crystallography Open Database", "before_relaxation": {"space_group": "I-43m", "cell": {"a": 10.329}, "sites": [["Cu", "12d", 0.25, 0.5, 0], ["Cu", "12e", 0.2178, 0, 0], ["Sb", "8c", 0.2313, 0.2313, 0.2313], ["S", "2a", 0, 0, 0], ["S", "24g", 0.116, 0.116, 0.6369]]}}, "measured": ["Measured at 295 K: a = 10.329 Å (Pfitzner et al., Acta Crystallographica B, 1997; COD 2101864). The relaxed volume is 0.1% smaller. In the measured cell, the relaxed fractional coordinates put every atom within 0.04 Å of its measured place."], "notes_on_the_results": {"notes": ["Relaxed Cu₁₂Sb₄S₁₃: space group I-43m, 29 atoms in the primitive cell, 18.97 Å³ per atom, 5.03 g/cm³", "Neighbours: Cu1 has 4 S at 2.30 Å [CuS₄ tetrahedron]. Cu2 has 3 S (2 at 2.25 and 1 at 2.28 Å) [distorted CuS₃ trigonal plane]. Sb has 3 S at 2.44 Å [SbS₃ trigonal pyramid]. S1 has 6 Cu at 2.28 Å. S2 has 3 Cu (1 at 2.25 and 2 at 2.30 Å) and 1 Sb at 2.44 Å. The shortest Cu–Cu distance is 3.23 Å and Cu–Sb 3.37 Å.", "Formation energy: −0.334 eV per atom, from fcc Cu (space group Fm-3m), rhombohedral Sb (space group R-3m) and orthorhombic S₈ (space group Fddd).", "Magnetism: ferromagnetic, with a net moment of 2.00 μB per formula unit (μ₀M = 0.042 T). The moments within atomic spheres, whose radii are about 0.4 of each atom's shortest bond and so grow with it, are Cu1 0.15, Cu2 0.04, S2 0.05 μB. This order is the lowest that a search in r²SCAN found from 14 collinear starts. In r²SCAN itself, the best order with opposed spins lies 6.1 meV per magnetic atom above parallel spins.", "r²SCAN had relaxed the crystal to 18.87 Å³ per atom.", "Band gap (r²SCANh): none, so it is a metal."]}, "run_times": {"this_calculation": ["r²SCAN single point, 9 runs (29 atoms): from 20 s (3×3×3 k-mesh) to 2.6 min (3×3×3 k-mesh, spin-polarised) on 4 vCPUs, summing to 14 min.", "r²SCAN single point, 17 runs: from 18 s (29 atoms, 6×6×6 k-mesh) to 6.2 min (29 atoms, 3×3×3 k-mesh, spin-polarised, light settings) on 16 vCPUs, summing to 33 min.", "r²SCAN relaxation (29 atoms, 5×5×5 k-mesh, spin-polarised, 7 steps): 2.6 min on 16 vCPUs (AMD EPYC).", "r²SCAN+U single point, 2 runs (29 atoms): 27 s (4×4×4 k-mesh, light settings) and 74 s (3×3×3 k-mesh, spin-polarised) on 4 vCPUs (AMD EPYC).", "r²SCAN+U single point, 9 runs: from 24 s (29 atoms, 4×4×4 k-mesh, spin-polarised, light settings) to 3.8 min (58 atoms, 32 k-points, spin-polarised, light settings) on 16 vCPUs, summing to 13 min.", "r²SCANh single point, 4 runs (29 atoms, 3×3×3 k-mesh): from 2.2 min to 3.4 min (spin-polarised) on 32 vCPUs, summing to 12 min.", "PBEsol+U single point (29 atoms, 2×2×2 k-mesh, spin-polarised): 33 s on 4 vCPUs (AMD EPYC).", "r²SCANh relaxation, 2 runs (29 atoms, 3×3×3 k-mesh, 6 steps): 9.8 min and 27 min (spin-polarised) on 32 vCPUs.", "Together these used 40 vCPU-hours."]}}